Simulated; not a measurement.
{"formula": "Ni3Pd", "space_group": "P6_3/mmc", "property": "magnetic ground state among collinear orders", "method": {"name": "r²SCAN", "program": "dft", "known_error": "On metals of V to Ni other than oxides and halides in our tests, it told rightly whether a magnet has a net moment or is an antiferromagnet in 82 of 96, made strong magnets' net moments 14% too large on average, and gave moments to 13 of 22 that have no magnetic order. Its competing phases and elements may have used any of our builds. Put on one zero, their energies agreed within 0.13 meV per atom in nine of ten, but about one magnetic run in fifty ended in another state."}, "notes": ["The moments are spins alone, and a site's is that within a sphere whose radius is about 0.4 of its atom's shortest bond.", "Moments that are too large can reverse the polarisation's sign, as they do in iron.", "In our tests r²SCAN made most magnetic metals' net moments too large, a few by over half. A weak moment can be several times too large, and even a large one may not be real."], "caution": "Some of these results are doubtful; see the notes after them.", "structure": {"cell": {"a": 5.077, "c": 4.218}, "sites": [["Ni", "6h", 0.8379, 0.6758, 0.25], ["Pd", "2c", "1/3", "2/3", 0.25]], "relaxed_in": "r²SCAN", "starting_structure": "a calculated one from the Open Quantum Materials Database"}, "values": {"magnetic_order": "ferromagnetic", "kind_of_order_is_decided_in_this_method": true, "net_moment_μB_per_formula_unit": 2.57, "magnetisation_T": 0.64, "site_moments_μB": {"Ni": 0.85, "Pd": 0.27}, "spin_polarisation_at_fermi_level_percent": -80, "list_of_orders": [{"order": "parallel spins", "energy_meV_per_magnetic_atom": 0}, {"order": "spins opposed in none of the Ni–Ni pairs at 2.47 Å, half at 2.54 Å and none at 2.61 Å", "energy_meV_per_magnetic_atom": 44}, {"order": "spins opposed in none of the Ni–Ni pairs at 2.47 Å, none at 2.54 Å and 2/3 at 2.61 Å", "energy_meV_per_magnetic_atom": 50}, {"order": "spins opposed in 2/3 of the Ni–Ni pairs at 2.47 Å, 1/3 at 2.54 Å and none at 2.61 Å", "energy_meV_per_magnetic_atom": 54}]}, "measured": ["Measured on Ni0.75Pd0.25 (alloy, Fm-3m): saturation moment per atom 0.59 μB."], "ground_state": {"method": "r²SCAN", "program": "dft", "energy_above_hull_meV_per_atom": 80}, "notes_on_the_results": {"notes": ["By their coarse meshes of k-points, the list's energies can be several meV off.", "The polarisation is averaged over about 0.1 eV, and is negative since it favours the minority spin.", "Another structure of this formula, one built by analogy with a form of Ni₃Pt, in space group Pm-3m, lies 36 meV per atom below the crystal.", "This is the lowest state found from 11 collinear starts. The list's distances and energies, per Ni, are from rougher runs with fewer k-points, on the structure relaxed from parallel spins. With the two compared states relaxed and with the full k-points, the best other state lies 35 meV per Ni higher. The list leaves out further states, from +75 up."]}}